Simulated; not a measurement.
{"formula": "Y8Cu7MgO20", "space_group": "P1", "property": "magnetic ground state among collinear orders", "method": {"name": "r²SCAN+U (U = 3 eV on Cu)", "program": "dft", "known_error": "It can choose the wrong order, or give one to a crystal that really has none, and on three antiferromagnets of divalent Cu in our tests, r²SCAN with a U made the strongest coupling 1.3 to 1.9 times the measured one. Its competing phases and elements may have used any of our builds. Put on one zero, their energies agreed within 0.13 meV per atom in nine of ten, but about one magnetic run in fifty ended in another state."}, "notes": ["The moments are spins alone, and a site's is that within a sphere whose radius is about 0.4 of its atom's shortest bond.", "A label such as Cu1 counts that element's sites, in the structure's order.", "In our tests on ten oxides and oxychlorides of divalent Cu, the gap in r²SCAN with a U missed measured ones by 0.4 eV on average, and was from 1.0 too narrow to 0.4 too wide."], "caution": "Some of these results are doubtful; see the notes after them.", "structure": {"cell": {"a": 3.492, "b": 10.799, "c": 12.51, "alpha": 90.36, "beta": 90.08, "gamma": 90.27}, "sites": [["Y", "1a", 0, 0, 0], ["Y", "1a", 0.0044, 0.1673, 0.6745], ["Y", "1a", 0.0356, 0.6684, 0.6692], ["Y", "1a", 0.0371, 0.5015, 0.0076], ["Y", "1a", 0.4961, 0.4155, 0.5037], ["Y", "1a", 0.4902, 0.2478, 0.1761], ["Y", "1a", 0.5508, 0.7506, 0.1739], ["Y", "1a", 0.5479, 0.9159, 0.5034], ["Cu", "1a", 0.1104, 0.9687, 0.2868], ["Cu", "1a", 0.1133, 0.6969, 0.3882], ["Cu", "1a", 0.4398, 0.2219, 0.8896], ["Cu", "1a", 0.4413, 0.947, 0.7843], ["Cu", "1a", 0.6092, 0.452, 0.7883], ["Cu", "1a", 0.9285, 0.1959, 0.3907], ["Cu", "1a", 0.9323, 0.4688, 0.288], ["Mg", "1a", 0.5238, 0.7106, 0.8846], ["O", "1a", -0.0018, 0.5314, 0.438], ["O", "1a", -0.0019, 0.3807, 0.1498], ["O", "1a", -0.0016, 0.605, 0.845], ["O", "1a", 0.0473, 0.8832, 0.1466], ["O", "1a", 0.0429, 0.784, 0.5245], ["O", "1a", 0.0493, 0.0308, 0.4363], ["O", "1a", 0.0512, 0.6341, 0.24], ["O", "1a", 0.1215, 0.0844, 0.8375], ["O", "1a", 0.4348, 0.8341, 0.3376], ["O", "1a", 0.5062, 0.2838, 0.741], ["O", "1a", 0.5043, 0.1357, 0.0273], ["O", "1a", 0.5029, 0.8857, 0.9327], ["O", "1a", 0.5088, 0.0363, 0.6477], ["O", "1a", 0.5344, 0.6304, 0.031], ["O", "1a", 0.5359, 0.7817, 0.7306], ["O", "1a", 0.5402, 0.5316, 0.6518], ["O", "1a", 0.5483, 0.3912, 0.9329], ["O", "1a", 0.6105, 0.3329, 0.3398], ["O", "1a", 0.986, 0.1339, 0.2413], ["O", "1a", 0.9983, 0.2837, 0.5288]], "relaxed_in": "r²SCAN+U (U = 3 eV on Cu)", "starting_structure": "a calculated one from the Materials Project"}, "values": {"magnetic_order": "ferrimagnetic", "kind_of_order_is_decided_in_this_method": false, "net_moment_μB_per_formula_unit": 1.0, "magnetisation_T": 0.025, "site_moments_μB": {"Cu1": 0.67, "Cu2": 0.67, "Cu3": -0.66, "Cu4": -0.66, "Cu5": -0.66, "Cu6": 0.66, "Cu7": 0.67, "O1": 0.15, "O2": 0.07, "O3": -0.07, "O4": 0.07, "O5": 0.07, "O6": 0.16, "O7": 0.15, "O8": -0.16, "O9": 0.16, "O10": -0.19, "O11": -0.07, "O12": -0.09, "O13": -0.07, "O15": -0.07, "O16": -0.06, "O17": -0.14, "O18": 0.16, "O19": 0.15, "O20": 0.07}, "list_of_orders": [{"order": "the ground state's order (spins opposed in none of the Cu2–Cu7 pairs at 2.83 Å, none of the Cu1–Cu1 pairs at 3.49 Å, all of the Cu2–Cu4 pairs at 5.74 Å and all of the Cu1–Cu3 pairs at 5.80 Å)", "energy_meV_per_magnetic_atom": -0.4}, {"order": "spins opposed in none of the Cu2–Cu7 pairs at 2.83 Å, none of the Cu1–Cu1 pairs at 3.49 Å, none of the Cu2–Cu4 pairs at 5.74 Å and all of the Cu1–Cu3 pairs at 5.80 Å", "energy_meV_per_magnetic_atom": -0.2}, {"order": "spins opposed in none of the Cu2–Cu7 pairs at 2.83 Å, none of the Cu1–Cu1 pairs at 3.49 Å, all of the Cu2–Cu4 pairs at 5.74 Å and none of the Cu1–Cu3 pairs at 5.80 Å", "energy_meV_per_magnetic_atom": -0.2}, {"order": "parallel spins", "energy_meV_per_magnetic_atom": 0}, {"order": "spins opposed in all of the Cu2–Cu7 pairs at 2.83 Å, none of the Cu1–Cu1 pairs at 3.49 Å, all of the Cu2–Cu4 pairs at 5.74 Å and all of the Cu1–Cu3 pairs at 5.80 Å", "energy_meV_per_magnetic_atom": 1.8}]}, "ground_state": {"method": "r²SCAN+U", "program": "dft", "energy_above_hull_meV_per_atom": 30}, "notes_on_the_results": {"notes": ["By their coarse meshes of k-points, the list's energies can be several meV off.", "The magnetic order is undecided, since the lowest states are too close to rank with confidence. One of them has opposed spins and no net moment, and the values are for another. Spins are parallel out to 5.48 Å, and opposed in all of the Cu2–Cu4 pairs at 5.74 Å and in all of the Cu5–Cu6 pairs at 5.79 Å.", "This is the lowest state found from 50 collinear starts. The list's distances and energies, per Cu, are from rougher runs with fewer k-points, on the structure relaxed from parallel spins. With the full k-points, and relaxed only where that promised a gain, this state lies 0.4 meV per Cu below parallel spins. Relaxing this order promised next to no gain, so its structure is the one to which the parallel start relaxed. In the rougher runs, an opposed order at +0.4 meV per Cu has a gap in r²SCAN+U that is 0.18 eV wider than parallel spins'. The list leaves out further states, from +0.4 up.", "The electrons with a U may settle in several states, and this is the lowest that a search found in this cell."]}}